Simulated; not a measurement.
{"formula": "Pd3Pt2Ag", "space_group": "P4/mmm", "property": "magnetic moments under pressure", "method": {"name": "r²SCAN, from cells of slightly less and more volume with the shape and atoms relaxed, at 0 K", "program": "dft", "known_error": "In our tests of r²SCAN on three strongly magnetic metals, the net moment's fall with pressure was within 12% of the measured one in two of them, but three times too small in YFe₂, and in 29 crystals whose d ln m/d ln V was 1 or more, another meta-GGA found no magnetic order in half, and typically differed by a factor of two in the rest."}, "notes": ["The values leave out spin–orbit coupling."], "caution": "The crystal's structure or ground state is in some doubt; see the notes after the results.", "structure": {"cell": {"a": 2.781, "c": 11.934}, "sites": [["Pd", "1a", 0, 0, 0], ["Pd", "2g", 0, 0, 0.3277], ["Pt", "2h", 0.5, 0.5, 0.1633], ["Ag", "1d", 0.5, 0.5, 0.5]], "relaxed_in": "r²SCAN", "starting_structure": "a calculated one from the Alexandria database"}, "values": {"log_moment_slope_with_log_volume": 3.91, "hydrostatic_bulk_modulus_GPa": 188}, "ground_state": {"method": "r²SCAN", "program": "dft", "energy_above_hull_meV_per_atom": 20, "magnetic_order": "ferromagnetic", "kind_of_order_is_decided_in_this_method": false}, "notes_on_the_results": {"notes": ["With 2% less and more volume (steps of 0.02 in ln V), and the shape and atoms relaxed, in the same magnetic order, the pressure changes by +3.98 and −3.56 GPa, which is a bulk modulus of 188 GPa. Each 1% of volume changes a by 0.31% and c by 0.38%.", "The integral of the spin density's size, which is 0.24 μB per atom, changes by −8.64% when squeezed and by +7.00% when stretched, so d ln m/d ln V is 3.91. The net moment changes by −0.113 and +0.091 μB per formula unit.", "The remaining notes are on the crystal's structure and ground state.", "The magnetic order is undecided, since the lowest states are too close to rank with confidence. DFT often gives a metal weak moments that the real one lacks, so this one's may not be real.", "Spin–orbit coupling takes the ground state's largest spin moment from 0.42 to 0.11 μB."]}, "run_times": {"this_property": ["r²SCAN relaxation in a fixed cell, 7 runs (6 atoms, 972 k-points, spin-polarised): from 29 s (1 step) to 95 s (3 steps) on 16 vCPUs, summing to 5.7 min."]}}